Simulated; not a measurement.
{"formula": "SrPd3AuIn", "space_group": "P-6m2", "property": "relaxed structure and formation energy", "method": {"name": "r²SCAN", "program": "dft", "known_error": "On alloys and other crystals with few anions or none in our tests, it missed measured formation enthalpies by 0.05 eV per atom and volumes by 1.5% on average. Its competing phases and elements may have used any of our builds. Put on one zero, their energies agreed within 0.13 meV per atom in nine of ten, but about one magnetic run in fifty ended in another state."}, "notes": ["A learned potential took the relaxation's first steps, and DFT finished it. No distortion of lower symmetry was looked for, except any that an order of spins or orbitals brings, so the crystal may be unstable against one.", "The values with spin–orbit coupling rest on a further run, with no atom moved. All the others leave it out.", "The hull is built from a list of measured and predicted phases of these elements, in the same method. Most of those were relaxed by a learned potential and then loosely by DFT, which in a few left the potential's cell as it was.", "In our tests the cohesive energies of 22 transition metals missed by 0.4 eV per atom on average, and a compound carries its elements' errors in proportion.", "The states at the Fermi level are averaged over about 0.1 eV.", "The formation energy is relative to fcc Sr (ferromagnetic in r²SCAN, unlike the real metal; the moments lower that metal by about 8 meV per Sr atom), fcc Pd (ferromagnetic in r²SCAN, unlike the real metal; the moments lower that metal by about 10 meV per Pd atom), fcc Au and tetragonal In.", "Our list of phases has no other structure of this formula, so none was compared."], "structure": {"cell": {"a": 5.727, "c": 4.316}, "sites": [["Sr", "1a", 0, 0, 0], ["Pd", "3k", 0.5001, 0.4999, 0.5], ["Au", "1c", "1/3", "2/3", 0], ["In", "1e", "2/3", "1/3", 0]], "relaxed_in": "r²SCAN", "before_relaxation": {"source": "a calculated one from the Open Quantum Materials Database", "space_group": "P-6m2", "cell": {"a": 5.783, "c": 4.346}, "sites": [["Sr", "1a", 0, 0, 0], ["Pd", "3k", 0.5003, 0.4997, 0.5], ["Au", "1c", "1/3", "2/3", 0], ["In", "1e", "2/3", "1/3", 0]]}}, "values": {"formation_energy_eV_per_atom": -0.618, "energy_above_hull_meV_per_atom": 31, "cohesive_energy_eV_per_atom": 3.94, "band_gap_eV": 0.0, "states_at_fermi_level_per_eV_per_atom": 0.33, "unenhanced_sommerfeld_coefficient_mJ_per_K2_per_mol_of_atoms": 0.79, "density_g_per_cm3": 9.74, "volume_Å3_per_atom": 20.43, "magnetic_order": "none", "formation_energy_with_spin_orbit_eV_per_atom": -0.62, "band_gap_with_spin_orbit_eV": 0.0, "states_at_fermi_level_with_spin_orbit_per_eV_per_atom": 0.35, "dimensions_of_bonding": 3, "is_polar": false, "nearest_neighbours_Å": {"Pd–Au": 2.72, "Pd–In": 2.72, "Sr–Au": 3.31}, "neighbours": {"Sr": "3 Au at 3.31 Å, 3 In at 3.31 Å and 12 Pd at 3.59 Å", "Pd": "2 In at 2.72 Å, 2 Au at 2.72 Å, 4 Pd (2 at 2.86 and 2 at 2.87 Å) and 4 Sr at 3.59 Å [icosahedron]", "Au": "6 Pd at 2.72 Å, 3 Sr at 3.31 Å and 3 In at 3.31 Å", "In": "6 Pd at 2.72 Å, 3 Sr at 3.31 Å and 3 Au at 3.31 Å"}, "lowest_mixture_of_other_formulas": [{"formula": "SrPd2Au", "space_group": "R-3m", "share_of_atoms": 0.4, "formation_energy_eV_per_atom": -0.642, "structure_is_from": "Alexandria"}, {"formula": "Pd2In", "space_group": "Pnma", "share_of_atoms": 0.3, "formation_energy_eV_per_atom": -0.566, "structure_is_from": "the Materials Project"}, {"formula": "SrPd3In2", "space_group": "P6mm", "share_of_atoms": 0.2, "formation_energy_eV_per_atom": -0.719, "structure_is_from": "our own calculations"}, {"formula": "SrAu2", "space_group": "Imma", "share_of_atoms": 0.1, "formation_energy_eV_per_atom": -0.793, "structure_is_from": "the Materials Project"}], "energy_above_that_mixture_meV_per_atom": 31}, "notes_on_the_results": {"notes": ["No lower state came from starting with parallel spins."]}, "run_times": {"relaxation_and_ground_state": ["The learned potential PET-MAD, first guess at the structure, which DFT may not use (6 atoms): 11 s on 4 vCPUs (AMD EPYC).", "r²SCAN single point, 5 runs (6 atoms): from 9 s (96 k-points, spin-polarised) to 14 s (288 k-points, spin-polarised, light settings) on 4 vCPUs (AMD EPYC), summing to 58 s.", "r²SCAN relaxation (6 atoms, 441 k-points, 4 steps): 18 s on 4 vCPUs (AMD EPYC).", "r²SCAN single point with band energies (6 atoms, 441 k-points, bands at 166 k-points): 18 s on 4 vCPUs (AMD EPYC).", "r²SCAN single point with density of states (6 atoms, 175 k-points, 1,400-point k-mesh for the density of states): 19 s on 4 vCPUs (AMD EPYC).", "r²SCAN+SOC single point with density of states (6 atoms, 175 k-points, 1,400-point k-mesh for the density of states): 21 s on 16 vCPUs (AMD EPYC).", "Together these used 14 vCPU-minutes."]}}